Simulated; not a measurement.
{"formula": "Mo2(PO4)3", "space_group": "P-1", "property": "Bader charges", "method": {"name": "r²SCAN+U (U = 2.7 eV on Mo), with Bader's analysis of the density", "program": "our DFT code", "known_error": "In our tests on over 100 crystals, our DFT code's and VASP's mean charges of an element differed by 0.01 e in the median, and by about 0.3 e at most, in perchlorates, where our DFT code's match a calculation with all the electrons."}, "notes": ["Sites are numbered by element in the order of the structure's list, and are given only where an element's atoms differ by 0.05 e or more.", "A Bader charge is not an oxidation state: in a salt it's usually smaller, and in an alloy it also counts how the atoms share the space.", "Our own script averages the atoms' charges, and gives any maximum of the density on a bond between two like atoms of a non-metal or metalloid to those atoms.", "The remaining notes are on the crystal's structure and ground state.", "The gap in r²SCAN+U may be too narrow, but a U on Mo or W can also open a gap in a crystal that is really a metal.", "r²SCAN+U can choose the wrong magnetic order, or give one to a crystal that really has none."], "caution": "The crystal's structure or ground state is in some doubt; see the notes after the results.", "values": {"mean_charges_e": {"Mo": 2.71, "P": 3.92, "O": -1.43}, "charges_of_unlike_sites_e": {"Mo1": 2.85, "Mo2": 2.57, "O1": -1.36, "O2": -1.41, "O3": -1.4, "O4": -1.47, "O5": -1.48, "O6": -1.45, "O7": -1.45, "O8": -1.33, "O9": -1.45, "O10": -1.43, "O11": -1.46, "O12": -1.48}, "mean_basin_volumes_Å3": {"Mo": 9.9, "P": 2.8, "O": 16.1}}, "structure": {"cell": {"a": 8.53, "b": 8.566, "c": 8.85, "alpha": 61.55, "beta": 61.86, "gamma": 60.67}, "sites": [["Mo", "2i", 0.1365, 0.1418, 0.0763], ["Mo", "2i", 0.361, 0.3588, 0.431], ["P", "2i", 0.0347, 0.7493, 0.2507], ["P", "2i", 0.2453, 0.539, 0.7455], ["P", "2i", 0.471, 0.0254, 0.2499], ["O", "2i", 0, 0.8094, 0.0685], ["O", "2i", 0.0812, 0.9071, 0.2379], ["O", "2i", 0.0971, 0.7311, 0.7657], ["O", "2i", 0.151, 0.2547, 0.5983], ["O", "2i", 0.1936, 0.5623, 0.2667], ["O", "2i", 0.1893, 0.3806, 0.9137], ["O", "2i", 0.248, 0.5297, 0.5759], ["O", "2i", 0.2848, 0.0965, 0.2054], ["O", "2i", 0.3669, 0.9913, 0.9249], ["O", "2i", 0.4368, 0.5284, 0.7296], ["O", "2i", 0.462, 0.1769, 0.3], ["O", "2i", 0.476, 0.84, 0.401]], "relaxed_in": "r²SCAN+U (U = 2.7 eV on Mo)", "starting_structure": "a calculated one from the Materials Project"}, "ground_state": {"method": "r²SCAN+U", "program": "our DFT code", "energy_above_hull_meV_per_atom": 14, "magnetic_order": "antiferromagnetic"}, "notes_on_the_results": {"notes": ["The basins leave out 6% of the cell, where the density is under 0.001 electrons per bohr³.", "The remaining notes are on the crystal's structure and ground state.", "Another structure of this formula, one from the Materials Project in space group P2_1/c, lies 14 meV per atom below the crystal."]}, "run_times": {"this_property": ["Our DFT code, r²SCAN+U single point with Bader charges (34 atoms, 120 k-points, spin-polarised): 4.5 min on 16 vCPUs (Intel Xeon)."]}}